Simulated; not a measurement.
{"formula": "Pd2InSe3", "space_group": "P-3m1", "property": "relaxed structure and formation energy", "method": {"name": "r²SCAN", "program": "dft", "known_error": "On compounds other than oxides and halides in our tests, it missed measured formation enthalpies by 0.06 eV per atom and volumes by 1.6% on average. Its competing phases and elements may have used any of our builds. Put on one zero, their energies agreed within 0.13 meV per atom in nine of ten, but about one magnetic run in fifty ended in another state."}, "notes": ["A learned potential took the relaxation's first steps, and DFT finished it. No distortion of lower symmetry was looked for, except any that an order of spins or orbitals brings, so the crystal may be unstable against one.", "The hull is built from a list of measured and predicted phases of these elements, in the same method. Most of those were relaxed by a learned potential and then loosely by DFT, which in a few left the potential's cell as it was.", "In our tests the cohesive energies of 22 transition metals missed by 0.4 eV per atom on average, and a compound carries its elements' errors in proportion.", "The states at the Fermi level are averaged over about 0.1 eV.", "A label such as Pd1 counts that element's sites, in the structure's order.", "Our list of phases has no other structure of this formula, so none was compared."], "structure": {"cell": {"a": 7.504, "c": 5.211}, "sites": [["Pd", "1a", 0, 0, 0], ["Pd", "3e", 0.5, 0, 0], ["In", "2d", "1/3", "2/3", 0.3579], ["Se", "6i", 0.1723, 0.8277, 0.7534]], "relaxed_in": "r²SCAN", "before_relaxation": {"source": "a calculated one, made by putting other elements into a structure from the Materials Project or the Crystallography Open Database and relaxing it with the learned potential PET-OMat", "space_group": "P-3m1", "cell": {"a": 7.61, "c": 5.279}, "sites": [["Pd", "1a", 0, 0, 0], ["Pd", "3e", 0.5, 0, 0], ["In", "2d", "1/3", "2/3", 0.365], ["Se", "6i", 0.1721, 0.8279, 0.7621]]}}, "values": {"formation_energy_eV_per_atom": -0.456, "energy_above_hull_meV_per_atom": 54, "cohesive_energy_eV_per_atom": 3.49, "band_gap_eV": 0.0, "states_at_fermi_level_per_eV_per_atom": 0.39, "unenhanced_sommerfeld_coefficient_mJ_per_K2_per_mol_of_atoms": 0.92, "density_g_per_cm3": 7.38, "volume_Å3_per_atom": 21.18, "magnetic_order": "none", "dimensions_of_bonding": 3, "is_polar": false, "nearest_neighbours_Å": {"Pd–Se": 2.49, "Pd–In": 2.86}, "neighbours": {"Pd1": "6 Se at 2.58 Å [PdSe₆ octahedron, angles 83 to 97°]", "Pd2": "4 Se at 2.49 Å and 2 In at 2.86 Å", "In": "3 Pd at 2.86 Å and 3 Se at 2.94 Å", "Se": "3 Pd (2 at 2.49 and 1 at 2.58 Å) and 1 In at 2.94 Å"}, "shortest_distances_of_other_pairs_Å": {"Pd–Pd": 3.75}, "lowest_mixture_of_other_formulas": [{"formula": "PdSe", "space_group": "P4_2/m", "share_of_atoms": 0.571, "formation_energy_eV_per_atom": -0.389, "structure_is_from": "the Materials Project"}, {"formula": "In2Se3", "space_group": "P6_1", "share_of_atoms": 0.357, "formation_energy_eV_per_atom": -0.692, "structure_is_from": "the Materials Project"}, {"formula": "Pd2In", "space_group": "Pnma", "share_of_atoms": 0.071, "formation_energy_eV_per_atom": -0.566, "structure_is_from": "the Materials Project"}], "energy_above_that_mixture_meV_per_atom": 54}, "notes_on_the_results": {"notes": ["Through its 6 Se, Pd1 shares edges with 6 Pd, and corners with 6 In. Through its 4 Se, Pd2 shares edges with 2 Pd and 2 In, and corners with 4 Pd (Pd–Se–Pd 98°). Through its 3 Se, In shares edges with 3 Pd, and corners with 3 Pd.", "The formation energy is relative to fcc Pd (ferromagnetic in r²SCAN, unlike the real metal; the moments lower that metal by about 10 meV per Pd atom), tetragonal In and trigonal Se.", "The relaxed crystal is itself among the listed phases, one built by analogy with a form of TlPd₂Se₃.", "No lower state came from starting with parallel or opposed spins."]}, "run_times": {"relaxation_and_ground_state": ["r²SCAN single point, 9 runs: from 10 s (12 atoms, 175 k-points, spin-polarised, light settings) to 66 s (24 atoms, 100 k-points, spin-polarised, light settings) on 4 vCPUs, summing to 3.1 min.", "r²SCAN single point, 2 runs: 7 s (12 atoms, 480 k-points) and 28 s (24 atoms, 144 k-points, spin-polarised, light settings) on 16 vCPUs (AMD EPYC).", "r²SCAN single point (24 atoms, 90 k-points, spin-polarised, light settings): 4 s on one H100 GPU.", "r²SCAN relaxation (12 atoms, 175 k-points, 5 steps): 15 s on 4 vCPUs (AMD EPYC).", "r²SCAN single point with band energies (12 atoms, 243 k-points, bands at 132 k-points): 15 s on 16 vCPUs (AMD EPYC).", "Together these used 27 vCPU-minutes and 4 s of an H100."]}}